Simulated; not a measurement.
{"formula": "ZnInGaS4", "space_group": "I-4", "property": "refractive index and optical absorption", "method": {"name": "r²SCAN by independent particles, moved to HSE06's gap, without excitons, local fields, phonons or spin–orbit coupling", "program": "dft", "known_error": "In our tests on 54 crystals with direct gaps over 1.2 eV, it missed the refractive index measured below the gap by 3% on average, while Abbe numbers were about a quarter too high, and absorption near the edge was often only half the measured."}, "notes": ["The onsets share the error of HSE06's gap. In our tests on 150 semiconductors to which it gave 1 to 4 eV, HSE06 missed the measured gap by 0.3 eV on average, and was up to about 1 eV too narrow in ionic ones.", "The remaining notes are on the crystal's structure and ground state.", "The gap in r²SCAN is typically 20 to 30% too narrow, by our tests."], "values": {"refractive_index_at_long_wavelengths": 2.32, "electronic_permittivity": 5.38, "refractive_index_at_589_nm": 2.44, "refractive_index_at_589_nm_by_polarisation": {"across c": 2.44, "along c": 2.43}, "birefringence_at_long_wavelengths": 0.008, "birefringence_at_589_nm": 0.005, "abbe_number": 15, "onset_of_direct_absorption_at_1_per_μm_eV": 3.08, "onset_above_band_gap_eV": 0.02, "onset_of_direct_absorption_at_10_per_μm_eV": 3.95, "direct_absorption_at_589_nm_per_μm": 0, "efficiency_of_an_ideal_solar_cell_0.5_μm_thick_by_direct_absorption_percent": 3.7}, "structure": {"cell": {"a": 5.522, "c": 10.468}, "sites": [["Zn", "2a", 0, 0, 0], ["In", "2b", 0, 0, 0.5], ["Ga", "2c", 0, 0.5, 0.25], ["S", "8g", 0.2374, 0.2412, 0.1348]], "relaxed_in": "r²SCAN", "starting_structure": "a calculated one, made by putting other elements into a structure from the Materials Project or the Crystallography Open Database and relaxing it with the learned potential PET-OMat"}, "ground_state": {"method": "r²SCAN", "program": "dft", "energy_above_hull_meV_per_atom": 3, "magnetic_order": "none"}, "notes_on_the_results": {"notes": ["Every transition is moved up by 0.60 eV, which makes the least direct gap 3.05 eV, as in HSE06. That is also its band gap.", "The transition across r²SCAN's least direct gap, at Γ, is allowed: its Kane energy 2|p|²/m is 8.41 eV, as a mean over polarisations. That is summed over the 3 transitions within about 0.03 eV of the lowest.", "The polarisations' onsets lie close together: their spread, from where one reaches 1 per μm to where all do, is 0.02 eV.", "Up to 10 eV, the mean ε₂, smoothed, has peaks of 3.7 at 4.5 eV, 6.7 at 5.4 eV, 9.5 at 6.5 eV and 9.5 at 7.2 eV.", "Sunlight (AM1.5G) offers 1.6 mA/cm² above the band gap of 3.05 eV, of which a film 500 nm thick on a mirror, with no reflection at its front, absorbs 1.4. With only the radiative loss of a perfect absorber with that gap, a film's efficiency would be 3.7%."]}, "run_times": {"this_property": ["HSE06 single point with band energies (7 atoms, 4×4×4 k-mesh, bands at 1 k-point): 18 s on 16 vCPUs (AMD EPYC).", "r²SCAN single point with independent-particle optics, 2 runs (7 atoms, 5×5×5 k-mesh): 16 s (1 k-point for the optics, 13 empty bands) and 1.9 min (31 empty bands) on 4 vCPUs (AMD EPYC).", "Together these used 13 vCPU-minutes."]}}